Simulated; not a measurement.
{"formula": "Lu2Os2Si2C", "space_group": "C2/m", "property": "plasma frequency and Fermi velocity", "method": {"name": "r²SCAN", "program": "The DFT code and BoltzTraP2 26.3.1", "known_error": "In our tests on 28 metals, its plasma frequencies missed the measured ones by 13% in the median and were mostly too high, most of all in the magnets Fe and FeSn, at 1.7 and 2.6 times the measured."}, "notes": ["BoltzTraP2 interpolated the bands from 514 irreducible k-points. The sums over the Fermi surface are at 300 K, without spin–orbit coupling. The plasma frequency is Drude's, unscreened. All electrons are taken to have one mean free path λ, which isn't calculated. Correlations that make electrons heavier are left out."], "values": {"plasma_frequency_eV": 2.73, "rms_fermi_velocity_1e5_m_per_s": 4.19, "resistivity_times_mean_free_path_1e-16_ohm_m2": 31.0, "lowest_plasma_frequency_eV": 2.46, "highest_plasma_frequency_eV": 2.93, "resistivity_times_mean_free_path_along_best_axis_1e-16_ohm_m2": 29.4, "resistivity_times_mean_free_path_along_worst_axis_1e-16_ohm_m2": 32.8}, "structure": {"cell": {"a": 10.657, "b": 4.024, "c": 6.676, "beta": 127.97}, "sites": [["Lu", "4i", 0.4365, 0, 0.17], ["Os", "4i", 0.2087, 0, 0.3078], ["Si", "4i", 0.1485, 0, 0.6045], ["C", "2a", 0, 0, 0]], "relaxed_in": "r²SCAN", "starting_structure": "a calculated one, made by putting other elements into a structure from the Materials Project or the Crystallography Open Database and relaxing it with the learned potential PET-OMat"}, "ground_state": {"method": "r²SCAN", "program": "dft", "energy_above_hull_meV_per_atom": 0, "magnetic_order": "none"}, "notes_on_the_results": {"notes": ["The plasma frequency is 2.93 eV along b, 2.78 at 15° from the normal to the bc plane and 2.46 at 15° from c, with a root mean square of 2.73. On their own k-mesh, these sums have 0.26 states per eV and atom at the Fermi level.", "The resistivity times λ is 29.4 × 10⁻¹⁶ Ω m² at 2° from a, 30.9 along b and 32.8 at 2° from the normal to the ab plane, with a harmonic mean of 31.0."]}, "run_times": {"this_property": ["r²SCAN single point with band energies, 3 runs (7 atoms, 400 k-points): from 10 s (bands at 514 k-points) to 19 s (bands at 320 k-points) on 16 vCPUs (Intel Xeon), summing to 40 s.", "BoltzTraP2, band interpolation and Boltzmann transport, 2 runs (7 atoms, 3 bands): 4 s (186 irreducible k-points) and 4 s (514 irreducible k-points) on 4 vCPUs (AMD EPYC).", "Together these used 11 vCPU-minutes."]}}